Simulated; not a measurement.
{"defect": "interstitial N", "place": "in the electrode's outer plane at interface 2", "stack": "amorphous HfO₂ and amorphous SiO₂ between TiN(001) electrodes with 1.7 more O per nm²", "series": ["Interstitial N, in a stack of amorphous HfO₂ and amorphous SiO₂ between TiN(001) electrodes with 1.7 more O per nm², by its depth", "Interstitials at interface 2, in a stack of amorphous HfO₂ and amorphous SiO₂ between TiN(001) electrodes with 1.7 more O per nm², by the element"], "model": "The clean cell has 311 atoms and an area of 116 Å², with sides of 10.8 and 10.8 Å. It repeats the electrode and the oxide with no vacuum, so it's a shorted capacitor with two interfaces, whose outer planes of metal are 23.0 Å apart. The amorphous HfO₂ lies at interface 1 and reaches 12.2 Å from it, and the amorphous SiO₂ at interface 2. The electrode is 5 atomic planes of rock-salt TiN(001). It has r²SCAN's lattice. The oxide has 2 O atoms beyond its formula for each interface. So thin a glass lies partly in layers along the electrodes. The clean stack has fields of its own, which a charged defect feels: its bands fall towards the boundary between the oxides from both sides, by about 1.2 eV through the SiO₂. The learned potential PET-MAD melted the oxide and cooled it over 19 ps to its bulk's density, with springs that kept the electrode whole, the silica fully bonded and the layers from mixing. r²SCAN took the lowest of 3 such stacks, tried 56 local disturbances on it (none of the last round lowered it by over 0.06 eV), and relaxed its atoms and period. It is one model, and a real interface has many structures. A barrier comes from a straight line through the oxide's inner potentials, extended towards the metal, though in a glass they can bend. ", "method": "Plane-wave PAW DFT, with waves that fade out about a cutoff of 510 eV and end at 561, a shifted 2×2×1 k-mesh and 0.2 eV of Gaussian smearing, extrapolated to none. The meta-GGA r²SCAN relaxed all the atoms. The screened hybrid HSE06, the meta-GGA LAK and the GGA PBEsol are single points on its structures. Each functional's last run had a search for lower electronic states, and a free spin unless a note says otherwise. A hybrid gives the oxide the widest gap of these, and is the least suited to the metal. The learned potential PET-MAD tried it in 14 voids of this region, and relaxed 30 more starts around the best. r²SCAN relaxed 4 of the resulting forms. Before r²SCAN's lowest form was chosen, another learned potential relaxed 64 distortions of the best so far, and r²SCAN relaxed 3 of the new forms that it gave. The lattice is the clean stack's. Every formation energy includes r²SCAN's step to a 4×4×1 mesh, which is +0.02 eV. The oxide's band edges are its bulk's in the same functional, lined up by the potential at its inner atoms. A glass's lie in the tails of its bands. The cell is neutral, so any charge on the defect comes from the electrodes, whose Fermi level sets it. Every value is for this cell's 8.6 × 10¹³ defects per cm², with no correction to a lone defect. Inside the oxide that density favours smaller charges, lowers a positive defect's levels and raises a negative one's. No value has vibrations or temperature.", "known_errors": "Against 10 measured barriers for electrons, in stacks with stoichiometric interfaces, HSE06 was 1.34 eV off on average (42% of their size), mostly too low. That failed our check, as it did no better between like cases than predicting no change. Against 8 measured barriers for electrons, in stacks with oxidised interfaces, HSE06 was 0.80 eV off on average (25% of their size), mostly too low. That failed our check, as it did no better between like cases than predicting no change. A defect's shift of the barrier had the measured sign in 9 of 9 cases in HSE06, as a median over sites, though 7 of those medians were under 0.1 eV. No formation energy or size of a shift was checked. Where this model's barriers differ from a real gate's, a defect inside the oxide can take another charge there, and its energy differs by about its charge times that. In r²SCAN, doubling the cell's area (at one k-point) lowered the formation energies of charged defects inside the oxide by 0.07 to 0.21 eV in HfO₂ (four cases, averaging 3.5% of their mean size) and by 0.4 to 0.5 eV in SiO₂ (three, 23%). It moved two in amorphous Al₂O₃ by −0.1 and +0.7 eV, the second of which had rebuilt the small cell's glass, and two at an interface by up to 0.06 eV. A harder search, from other random starts, agreed within 0.02 eV in 22 of 23 sampled cases, and lowered one O vacancy in a glass by 1.4 eV (23%). Both used only PET-MAD. Further starts from another learned potential lowered 5 of 50 cases by over 0.1 eV, by a median of 0.4 eV (19%) and up to 4.8, and the method says whether this case had those. No search annealed, so a lower form can still be missed, above all in a glass.", "conventions": "A formation energy exchanges atoms with N₂ molecules. Edges and peaks count from the Fermi level, and the near atoms' places from the defect, with z rising through the oxide from interface 1 to 2. The barrier runs from the Fermi level to the oxide's conduction edge. The bands' shift fades towards a far electrode because the two are shorted. The barrier's shift follows that of the bands back to the nearer interface, and a positive one raises the electrode's effective work function.", "formation_energy_eV": {"HSE06": 1.44, "LAK": 1.4, "r²SCAN": 1.36, "PBEsol": 1.2}, "electron_barrier_of_the_clean_interface_eV": {"HSE06": 3.0, "LAK": 2.54, "r²SCAN": 2.8, "PBEsol": 2.53}, "shift_of_that_barrier_eV": {"HSE06": 0.07, "LAK": 0.06, "r²SCAN": 0.06, "PBEsol": 0.04}, "agreement_of_the_functionals": {"formation_energy": "the same sign in all, with a spread of 0.24 eV, or 18% of its mean size", "shift_of_the_barrier": "the same sign in all, with a spread of 0.03 eV"}, "relaxed_structure": {"r²SCAN": {"bonds_angstrom": {"N312": {"N1": 1.4, "Ti29": 2.12, "Ti6": 2.2, "Ti19": 2.21}}, "broken_bonds_angstrom": {"N1–Ti6": 3.0, "N1–Ti19": 3.05, "N1–Ti29": 3.3}, "largest_move_of_a_host_atom_angstrom": {"within 5 Å": 1.36, "beyond": 0.03}, "near_atoms_angstrom": {"N312": [0.0, 0.0, 0.0], "N1": [0.75, -0.51, -1.06], "Ti29": [0.05, -0.02, 2.12], "Ti26": [2.16, 0.32, 0.06], "Ti5": [0.55, -2.12, 0.05], "Ti6": [-2.13, -0.5, -0.24], "Ti19": [-0.38, 2.17, -0.14], "O310": [-0.33, 2.02, -1.98], "N28": [-1.99, -0.45, 2.11], "N37": [-0.34, 2.05, 2.08], "N16": [-2.44, 1.65, 0.06], "N3": [-1.58, -2.49, 0.08], "N7": [1.75, 2.45, 0.05], "N27": [0.5, -2.12, 2.12], "N51": [2.15, 0.38, 2.12], "O307": [-2.36, -0.53, -2.04], "N11": [2.68, -1.78, 0.08]}}}, "other_minima_without_the_electronic_search": {"r²SCAN": [{"eV_higher": 0.06, "bonded_to": "two Ti and one N"}, {"eV_higher": 0.44, "bonded_to": "four Ti and one N"}, {"eV_higher": 1.07, "bonded_to": "one N and one Ti"}]}, "electrons": {"HSE06": {"oxide_edges_nearest_the_defect_in_the_clean_stack_eV": {"valence": -4.47, "conduction": 3.0}, "bader_charges": {"N312": -1.23, "N1": -0.75, "Ti29": 1.92, "Ti6": 2.15, "Ti19": 2.14}, "their_changes_from_the_clean_stack": {"N1": 1.0, "Ti29": 0.03, "Ti6": 0.01, "Ti19": 0.01}, "spin_on_the_near_atoms_muB": 0.0, "shift_of_the_oxide's_bands_eV_by_distance_from_that_interface": {"5 Å": 0.04, "8 Å": 0.03, "12 Å": 0.01, "15 Å": 0.01, "18 Å": 0.0}}, "LAK": {"oxide_edges_nearest_the_defect_in_the_clean_stack_eV": {"valence": -3.68, "conduction": 2.54}, "bader_charges": {"N312": -1.23, "N1": -0.75, "Ti29": 1.93, "Ti6": 2.15, "Ti19": 2.14}, "their_changes_from_the_clean_stack": {"N1": 1.02, "Ti29": 0.02, "Ti6": 0.01, "Ti19": 0.0}, "spin_on_the_near_atoms_muB": 0.0, "shift_of_the_oxide's_bands_eV_by_distance_from_that_interface": {"5 Å": 0.03, "8 Å": 0.02, "12 Å": 0.01, "15 Å": 0.0, "18 Å": 0.0}}, "r²SCAN": {"oxide_edges_nearest_the_defect_in_the_clean_stack_eV": {"valence": -3.56, "conduction": 2.8}, "bader_charges": {"N312": -1.19, "N1": -0.72, "Ti29": 1.87, "Ti6": 2.08, "Ti19": 2.07}, "their_changes_from_the_clean_stack": {"N1": 0.98, "Ti29": 0.02, "Ti6": 0.01, "Ti19": 0.0}, "spin_on_the_near_atoms_muB": 0.0, "shift_of_the_oxide's_bands_eV_by_distance_from_that_interface": {"5 Å": 0.03, "8 Å": 0.02, "12 Å": 0.01, "15 Å": 0.0, "18 Å": 0.0}}, "PBEsol": {"oxide_edges_nearest_the_defect_in_the_clean_stack_eV": {"valence": -3.1, "conduction": 2.53}, "bader_charges": {"N312": -1.12, "N1": -0.69, "Ti29": 1.76, "Ti6": 1.97, "Ti19": 1.96}, "their_changes_from_the_clean_stack": {"N1": 0.93, "Ti29": 0.02, "Ti6": 0.01, "Ti19": 0.0}, "spin_on_the_near_atoms_muB": 0.0, "shift_of_the_oxide's_bands_eV_by_distance_from_that_interface": {"5 Å": 0.02, "8 Å": 0.01, "12 Å": 0.0, "15 Å": 0.0, "18 Å": 0.0}}}, "run_times": ["survey of an interstitial's places with the learned potential PET-MAD (312 atoms): 168 s on 16 vCPUs (AMD EPYC).", "search of the defect's forms with the learned potential PET-MAD (312 atoms): 455 s on 16 vCPUs (AMD EPYC).", "relaxation with r²SCAN, 8 runs (311 to 312 atoms): 142 to 1,158 s each on 16 vCPUs (AMD EPYC, AMD EPYC 9755, Intel Xeon, Intel Xeon 6975P-C).", "single point with r²SCAN, 4 runs (311 to 312 atoms): 472 to 2,524 s each on 32 vCPUs (AMD EPYC, AMD EPYC 9755, Intel Xeon).", "relaxations with a learned potential, and not DFT (312 atoms): 16 s on one shared H100.", "single point with HSE06, 2 runs (311 to 312 atoms): 339 to 423 s each on one H100.", "run in the DFT code that needed a larger machine (312 atoms): 3,939 s on 60 vCPUs (Intel Xeon).", "single point with LAK, 2 runs (311 to 312 atoms): 738 to 1,960 s each on 32 vCPUs (AMD EPYC, AMD EPYC 9755).", "single point with PBEsol, 2 runs (311 to 312 atoms): 500 to 1,415 s each on 32 vCPUs (AMD EPYC, AMD EPYC 9755)."]}